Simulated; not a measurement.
{"material": "Al₀.₄₃₇₅Ga₀.₅₆₂₅Sb/Zn₀.₉₃₇₅Mg₀.₀₆₂₅S₀.₁₂₅Te₀.₈₇₅ on GaSb(110)", "family": "junctions between semiconductors of different families", "design": {"substrate": "GaSb", "face": "110", "first": "Al0.4375Ga0.5625Sb", "second": "Zn0.9375Mg0.0625S0.125Te0.875"}, "junction": "Al₀.₄₃₇₅Ga₀.₅₆₂₅Sb/Zn₀.₉₃₇₅Mg₀.₀₆₂₅S₀.₁₂₅Te₀.₈₇₅ on GaSb(110)", "substrate": "GaSb", "face": "110", "method": "VASP. Each layer is strained to the substrate's lattice and relaxed in r²SCAN+rVV10. Its band edges are HSE06's, plus the shift that spin–orbit coupling gives the valence edge in r²SCAN. A superlattice of the two, relaxed in r²SCAN, lines them up. An alloy's conduction edge is the centre of its lowest unfolded valley. Its valence edge comes from the centre of its cell's three top levels, split again by the standard three-band formula, with its parents' calculated splitting under this strain and the cell's own strength of spin–orbit coupling.", "check_against_measurements": {"summary": "Against 14 measured junctions between families, the barrier for holes missed by 0.38 eV on average and by up to 0.75. Ten have germanium or its tin alloy as one side, six of them from one laboratory, and all ten steps came out too large in size. Only two join a III–V to a II–VI, and both came out about 0.2 eV too small. The other two, with silicon and copper chloride, came out 0.6 eV too small, and silicon-rich layers were left out of these rules after that was seen. Ten were measured on (001), where the offset depends on the interface's make-up, and all were calculated on (110). Barriers for electrons missed by 0.34 on average, their changes were no better than predicting none, and the gaps weren't scored.", "properties": {"barrier for holes": {"bar": "missed, with values 0.38 eV off on average against a bar of 0.34, though its error in a change is 0.17 where predicting no change has 0.49", "least_change_taken_as_resolved": "0.65 eV"}}, "failed": {"barrier for electrons": "an error in a change of 0.34 eV, against a bar of 0.17 and 0.33 for predicting no change"}}, "limits": "The atoms are at rest and the interfaces abrupt. Each layer is taken as coherent and uniform, whether or not it could be grown so. This method's gaps are mostly too small, by up to about 0.3 eV in cubic III–V compounds, 0.5 in cubic II–VI ones and 0.9 in ZnO, so it can close a narrow gap that is really open. Real interfaces between families mix and dope each other, which is left out. Against the centre of the top levels in cells of 256 atoms, in r²SCAN without spin–orbit coupling, an alloy's valence edge was mostly within 0.04 eV, but up to 0.12 too low in alloys of very unlike anions, whose highest, partly localised level lay up to 0.18 above it. The small cell also mixes the valleys, so the conduction edge can lie 0.3 eV above the cell's lowest level, and is then uncertain by about 0.1.", "definition": "A barrier is the step in energy that a carrier meets in passing from the first layer into the second, as the mean of the superlattice's two interfaces. For electrons it is the second layer's conduction edge less the first's, and for holes the first layer's valence edge less the second's.", "barriers_eV": {"HSE06": {"electrons": -0.062, "holes": 0.756}, "HSE06 with spin–orbit coupling": {"electrons": -0.062, "holes": 0.756}}, "alignment_as_calculated": "of type II, with electrons in the second layer and holes in the first, whose edges lie 1.05 eV apart, though its smaller barrier is near enough to zero for the method's error to change the type", "first_layer": {"material": "Al0.4375Ga0.5625Sb", "cell": "one special quasirandom structure of 32 atoms", "unstrained_a_by_Vegards_law_A": 6.133, "mean_strain_in_plane_percent": -0.39, "strain_along_growth_axis_percent": 0.28, "mean_tensile_stress_in_plane_GPa": -0.5, "mean_bond_lengths_A": {"Al–Sb": 2.66, "Ga–Sb": 2.645}, "band_gap_eV": {"HSE06": 1.316, "HSE06 with spin–orbit coupling": 1.107}, "HSE06_valleys_above_conduction_edge_eV": {"L": [0.05, 0.05, 0.0, 0.0], "Γ": [0.06], "Δ": [0.17, 0.17, 0.15], "X": [0.27, 0.27, 0.24]}, "splitting_of_top_two_valence_bands_from_its_parents_under_this_strain_eV": 0.033, "small_cells_own_highest_level_above_the_valence_edge_eV": -0.001, "structure_before_relaxing": {"cell_A": [[8.639, 0.0, 0.0], [0.0, 12.218, 0.0], [0.0, 0.0, 8.694]], "symbols": ["Al", "Sb", "Al", "Sb", "Ga", "Sb", "Ga", "Sb", "Al", "Sb", "Al", "Sb", "Ga", "Sb", "Al", "Sb", "Al", "Sb", "Ga", "Sb", "Ga", "Sb", "Ga", "Sb", "Ga", "Sb", "Al", "Sb", "Ga", "Sb", "Ga", "Sb"], "positions_A": [[0.0, 0.0, 1.087], [0.0, 1.527, 3.26], [2.16, 3.054, 3.26], [2.16, 4.582, 1.087], [0.0, 0.0, 5.434], [0.0, 1.527, 7.607], [2.16, 3.054, 7.607], [2.16, 4.582, 5.434], [0.0, 6.109, 1.087], [0.0, 7.636, 3.26], [2.16, 9.164, 3.26], [2.16, 10.691, 1.087], [0.0, 6.109, 5.434], [0.0, 7.636, 7.607], [2.16, 9.164, 7.607], [2.16, 10.691, 5.434], [4.32, 0.0, 1.087], [4.32, 1.527, 3.26], [6.48, 3.054, 3.26], [6.48, 4.582, 1.087], [4.32, 0.0, 5.434], [4.32, 1.527, 7.607], [6.48, 3.054, 7.607], [6.48, 4.582, 5.434], [4.32, 6.109, 1.087], [4.32, 7.636, 3.26], [6.48, 9.164, 3.26], [6.48, 10.691, 1.087], [4.32, 6.109, 5.434], [4.32, 7.636, 7.607], [6.48, 9.164, 7.607], [6.48, 10.691, 5.434]]}, "structure_after_relaxing": {"cell_A": [[8.639, 0.0, 0.0], [0.0, 12.218, 0.0], [0.0, 0.0, 8.698]], "symbols": ["Al", "Sb", "Al", "Sb", "Ga", "Sb", "Ga", "Sb", "Al", "Sb", "Al", "Sb", "Ga", "Sb", "Al", "Sb", "Al", "Sb", "Ga", "Sb", "Ga", "Sb", "Ga", "Sb", "Ga", "Sb", "Al", "Sb", "Ga", "Sb", "Ga", "Sb"], "positions_A": [[-0.006, 0.007, 1.083], [-0.011, 1.528, 3.27], [2.163, 3.061, 3.268], [2.168, 4.575, 1.076], [-0.006, 0.014, 5.442], [-0.0, 1.54, 7.603], [2.163, 3.063, 7.602], [2.16, 4.59, 5.447], [-0.004, 6.107, 1.082], [0.001, 7.621, 3.273], [2.162, 9.163, 3.269], [2.16, 10.687, 1.087], [-0.005, 6.104, 5.442], [-0.011, 7.634, 7.599], [2.161, 9.168, 7.602], [2.162, 10.709, 5.435], [4.325, 0.006, 1.083], [4.33, 1.524, 3.272], [6.476, 3.059, 3.268], [6.472, 4.564, 1.087], [4.325, 0.013, 5.442], [4.32, 1.536, 7.601], [6.476, 3.062, 7.603], [6.479, 4.578, 5.436], [4.325, 6.102, 1.082], [4.32, 7.614, 3.265], [6.478, 9.159, 3.267], [6.48, 10.674, 1.076], [4.325, 6.104, 5.442], [4.329, 7.626, 7.608], [6.476, 9.162, 7.601], [6.477, 10.696, 5.446]]}}, "second_layer": {"material": "Zn0.9375Mg0.0625S0.125Te0.875", "cell": "one special quasirandom structure of 32 atoms", "unstrained_a_by_Vegards_law_A": 6.019, "mean_strain_in_plane_percent": 1.5, "strain_along_growth_axis_percent": -0.95, "mean_tensile_stress_in_plane_GPa": 1.5, "mean_bond_lengths_A": {"Mg–Te": 2.744, "Zn–S": 2.421, "Zn–Te": 2.65}, "band_gap_eV": {"HSE06": 2.01, "HSE06 with spin–orbit coupling": 1.801}, "HSE06_valleys_above_conduction_edge_eV": {"Γ": [0.0], "L": [0.55, 0.55, 0.72, 0.73], "X": [0.96, 0.98, 0.88], "Δ": [0.96, 0.95, 0.94]}, "splitting_of_top_two_valence_bands_from_its_parents_under_this_strain_eV": 0.113, "small_cells_own_highest_level_above_the_valence_edge_eV": 0.012, "structure_before_relaxing": {"cell_A": [[8.639, 0.0, 0.0], [0.0, 12.218, 0.0], [0.0, 0.0, 8.437]], "symbols": ["Zn", "S", "Zn", "Te", "Zn", "Te", "Zn", "Te", "Zn", "Te", "Zn", "S", "Zn", "Te", "Zn", "Te", "Zn", "Te", "Zn", "Te", "Zn", "Te", "Mg", "Te", "Zn", "Te", "Zn", "Te", "Zn", "Te", "Zn", "Te"], "positions_A": [[0.0, 0.0, 1.055], [0.0, 1.527, 3.164], [2.16, 3.054, 3.164], [2.16, 4.582, 1.055], [0.0, 0.0, 5.273], [0.0, 1.527, 7.382], [2.16, 3.054, 7.382], [2.16, 4.582, 5.273], [0.0, 6.109, 1.055], [0.0, 7.636, 3.164], [2.16, 9.164, 3.164], [2.16, 10.691, 1.055], [0.0, 6.109, 5.273], [0.0, 7.636, 7.382], [2.16, 9.164, 7.382], [2.16, 10.691, 5.273], [4.32, 0.0, 1.055], [4.32, 1.527, 3.164], [6.48, 3.054, 3.164], [6.48, 4.582, 1.055], [4.32, 0.0, 5.273], [4.32, 1.527, 7.382], [6.48, 3.054, 7.382], [6.48, 4.582, 5.273], [4.32, 6.109, 1.055], [4.32, 7.636, 3.164], [6.48, 9.164, 3.164], [6.48, 10.691, 1.055], [4.32, 6.109, 5.273], [4.32, 7.636, 7.382], [6.48, 9.164, 7.382], [6.48, 10.691, 5.273]]}, "structure_after_relaxing": {"cell_A": [[8.639, 0.0, 0.0], [0.0, 12.218, 0.0], [0.0, 0.0, 8.431]], "symbols": ["Zn", "S", "Zn", "Te", "Zn", "Te", "Zn", "Te", "Zn", "Te", "Zn", "S", "Zn", "Te", "Zn", "Te", "Zn", "Te", "Zn", "Te", "Zn", "Te", "Mg", "Te", "Zn", "Te", "Zn", "Te", "Zn", "Te", "Zn", "Te"], "positions_A": [[0.151, -0.036, 1.223], [0.03, 1.482, 3.13], [1.991, 2.894, 3.157], [2.138, 4.546, 1.083], [0.03, 0.103, 5.09], [0.103, 1.41, 7.408], [2.159, 3.031, 7.374], [2.134, 4.548, 5.236], [0.022, 6.12, 1.063], [0.041, 7.712, 3.139], [2.159, 9.294, 2.995], [2.122, 10.727, 1.095], [0.038, 6.159, 5.266], [0.033, 7.71, 7.405], [2.144, 9.333, 7.541], [2.13, 10.714, 5.231], [4.123, -0.167, 1.101], [4.299, 1.513, 3.135], [6.656, 2.887, 3.139], [6.509, 4.614, 1.139], [4.297, -0.037, 5.239], [4.227, 1.412, 7.418], [6.492, 2.979, 7.392], [6.508, 4.62, 5.181], [4.304, 6.086, 1.079], [4.282, 7.712, 3.134], [6.482, 9.159, 3.155], [6.491, 10.758, 1.086], [4.285, 6.118, 5.232], [4.29, 7.697, 7.396], [6.492, 9.202, 7.392], [6.512, 10.75, 5.245]]}}, "superlattice_before_relaxing": {"cell_A": [[8.639, 0.0, 0.0], [0.0, 12.218, 0.0], [0.0, 0.0, 34.258]], "symbols": ["Al", "Sb", "Al", "Sb", "Ga", "Sb", "Ga", "Sb", "Al", "Sb", "Al", "Sb", "Ga", "Sb", "Al", "Sb", "Al", "Sb", "Ga", "Sb", "Ga", "Sb", "Ga", "Sb", "Ga", "Sb", "Al", "Sb", "Ga", "Sb", "Ga", "Sb", "Al", "Sb", "Al", "Sb", "Ga", "Sb", "Ga", "Sb", "Al", "Sb", "Al", "Sb", "Ga", "Sb", "Al", "Sb", "Al", "Sb", "Ga", "Sb", "Ga", "Sb", "Ga", "Sb", "Ga", "Sb", "Al", "Sb", "Ga", "Sb", "Ga", "Sb", "Zn", "S", "Zn", "Te", "Zn", "Te", "Zn", "Te", "Zn", "Te", "Zn", "S", "Zn", "Te", "Zn", "Te", "Zn", "Te", "Zn", "Te", "Zn", "Te", "Mg", "Te", "Zn", "Te", "Zn", "Te", "Zn", "Te", "Zn", "Te", "Zn", "S", "Zn", "Te", "Zn", "Te", "Zn", "Te", "Zn", "Te", "Zn", "S", "Zn", "Te", "Zn", "Te", "Zn", "Te", "Zn", "Te", "Zn", "Te", "Mg", "Te", "Zn", "Te", "Zn", "Te", "Zn", "Te", "Zn", "Te"], "positions_A": [[8.634, 0.007, 1.083], [8.629, 1.528, 3.27], [2.163, 3.061, 3.268], [2.168, 4.575, 1.076], [8.634, 0.014, 5.442], [8.639, 1.54, 7.603], [2.163, 3.063, 7.602], [2.16, 4.59, 5.447], [8.636, 6.107, 1.082], [0.001, 7.621, 3.273], [2.162, 9.163, 3.269], [2.16, 10.687, 1.087], [8.635, 6.104, 5.442], [8.629, 7.634, 7.599], [2.161, 9.168, 7.602], [2.162, 10.709, 5.435], [4.325, 0.006, 1.083], [4.33, 1.524, 3.272], [6.476, 3.059, 3.268], [6.472, 4.564, 1.087], [4.325, 0.013, 5.442], [4.32, 1.536, 7.601], [6.476, 3.062, 7.603], [6.479, 4.578, 5.436], [4.325, 6.102, 1.082], [4.32, 7.614, 3.265], [6.478, 9.159, 3.267], [6.48, 10.674, 1.076], [4.325, 6.104, 5.442], [4.329, 7.626, 7.608], [6.476, 9.162, 7.601], [6.477, 10.696, 5.446], [8.634, 0.007, 9.781], [8.629, 1.528, 11.968], [2.163, 3.061, 11.966], [2.168, 4.575, 9.774], [8.634, 0.014, 14.14], [8.639, 1.54, 16.301], [2.163, 3.063, 16.3], [2.16, 4.59, 14.144], [8.636, 6.107, 9.78], [0.001, 7.621, 11.971], [2.162, 9.163, 11.966], [2.16, 10.687, 9.785], [8.635, 6.104, 14.14], [8.629, 7.634, 16.296], [2.161, 9.168, 16.3], [2.162, 10.709, 14.133], [4.325, 0.006, 9.781], [4.33, 1.524, 11.97], [6.476, 3.059, 11.966], [6.472, 4.564, 9.784], [4.325, 0.013, 14.14], [4.32, 1.536, 16.298], [6.476, 3.062, 16.3], [6.479, 4.578, 14.133], [4.325, 6.102, 9.78], [4.32, 7.614, 11.962], [6.478, 9.159, 11.965], [6.48, 10.674, 9.773], [4.325, 6.104, 14.139], [4.329, 7.626, 16.306], [6.476, 9.162, 16.299], [6.477, 10.696, 14.144], [0.151, 12.182, 18.618], [0.03, 1.482, 20.525], [1.991, 2.894, 20.552], [2.138, 4.546, 18.478], [0.03, 0.103, 22.485], [0.103, 1.41, 24.803], [2.159, 3.031, 24.77], [2.134, 4.548, 22.632], [0.022, 6.12, 18.458], [0.041, 7.712, 20.534], [2.159, 9.294, 20.391], [2.122, 10.727, 18.49], [0.038, 6.159, 22.661], [0.033, 7.71, 24.8], [2.144, 9.333, 24.936], [2.13, 10.714, 22.626], [4.123, 12.051, 18.496], [4.299, 1.513, 20.53], [6.656, 2.887, 20.534], [6.509, 4.614, 18.534], [4.297, 12.181, 22.634], [4.227, 1.412, 24.814], [6.492, 2.979, 24.787], [6.508, 4.62, 22.576], [4.304, 6.086, 18.475], [4.282, 7.712, 20.529], [6.482, 9.159, 20.551], [6.491, 10.758, 18.481], [4.285, 6.118, 22.627], [4.29, 7.697, 24.792], [6.492, 9.202, 24.787], [6.512, 10.75, 22.641], [0.151, 12.182, 27.049], [0.03, 1.482, 28.957], [1.991, 2.894, 28.984], [2.138, 4.546, 26.909], [0.03, 0.103, 30.917], [0.103, 1.41, 33.235], [2.159, 3.031, 33.201], [2.134, 4.548, 31.063], [0.022, 6.12, 26.89], [0.041, 7.712, 28.966], [2.159, 9.294, 28.822], [2.122, 10.727, 26.921], [0.038, 6.159, 31.092], [0.033, 7.71, 33.231], [2.144, 9.333, 33.367], [2.13, 10.714, 31.058], [4.123, 12.051, 26.928], [4.299, 1.513, 28.962], [6.656, 2.887, 28.966], [6.509, 4.614, 26.966], [4.297, 12.181, 31.066], [4.227, 1.412, 33.245], [6.492, 2.979, 33.218], [6.508, 4.62, 31.008], [4.304, 6.086, 26.906], [4.282, 7.712, 28.961], [6.482, 9.159, 28.982], [6.491, 10.758, 26.912], [4.285, 6.118, 31.059], [4.29, 7.697, 33.223], [6.492, 9.202, 33.218], [6.512, 10.75, 31.072]]}, "superlattice_after_relaxing": {"cell_A": [[8.639, 0.0, 0.0], [0.0, 12.218, 0.0], [0.0, 0.0, 34.258]], "symbols": ["Al", "Sb", "Al", "Sb", "Ga", "Sb", "Ga", "Sb", "Al", "Sb", "Al", "Sb", "Ga", "Sb", "Al", "Sb", "Al", "Sb", "Ga", "Sb", "Ga", "Sb", "Ga", "Sb", "Ga", "Sb", "Al", "Sb", "Ga", "Sb", "Ga", "Sb", "Al", "Sb", "Al", "Sb", "Ga", "Sb", "Ga", "Sb", "Al", "Sb", "Al", "Sb", "Ga", "Sb", "Al", "Sb", "Al", "Sb", "Ga", "Sb", "Ga", "Sb", "Ga", "Sb", "Ga", "Sb", "Al", "Sb", "Ga", "Sb", "Ga", "Sb", "Zn", "S", "Zn", "Te", "Zn", "Te", "Zn", "Te", "Zn", "Te", "Zn", "S", "Zn", "Te", "Zn", "Te", "Zn", "Te", "Zn", "Te", "Zn", "Te", "Mg", "Te", "Zn", "Te", "Zn", "Te", "Zn", "Te", "Zn", "Te", "Zn", "S", "Zn", "Te", "Zn", "Te", "Zn", "Te", "Zn", "Te", "Zn", "S", "Zn", "Te", "Zn", "Te", "Zn", "Te", "Zn", "Te", "Zn", "Te", "Mg", "Te", "Zn", "Te", "Zn", "Te", "Zn", "Te", "Zn", "Te"], "positions_A": [[8.649, -0.006, 1.126], [8.63, 1.605, 3.267], [2.161, 3.147, 3.309], [2.159, 4.635, 1.113], [8.634, 0.104, 5.462], [8.644, 1.621, 7.635], [2.167, 3.144, 7.64], [2.16, 4.669, 5.488], [8.641, 6.167, 1.189], [0.007, 7.729, 3.329], [2.158, 9.269, 3.323], [2.162, 10.679, 1.08], [8.637, 6.188, 5.481], [8.635, 7.726, 7.633], [2.162, 9.266, 7.667], [2.163, 10.805, 5.493], [4.308, -0.002, 1.173], [4.331, 1.611, 3.295], [6.481, 3.158, 3.33], [6.479, 4.663, 1.17], [4.327, 0.105, 5.47], [4.323, 1.618, 7.632], [6.481, 3.14, 7.663], [6.482, 4.658, 5.504], [4.317, 6.143, 1.21], [4.315, 7.73, 3.322], [6.483, 9.261, 3.311], [6.476, 10.706, 1.089], [4.325, 6.187, 5.479], [4.326, 7.716, 7.645], [6.478, 9.249, 7.64], [6.478, 10.787, 5.489], [8.637, 0.098, 9.823], [8.627, 1.619, 12.015], [2.165, 3.148, 11.992], [2.168, 4.66, 9.804], [8.645, 0.073, 14.17], [8.675, 1.519, 16.376], [2.164, 3.054, 16.21], [2.167, 4.696, 14.158], [8.64, 6.192, 9.804], [-0.0, 7.698, 11.992], [2.163, 9.23, 12.051], [2.161, 10.772, 9.869], [8.65, 6.225, 14.187], [8.677, 7.723, 16.36], [2.155, 9.348, 16.502], [2.169, 10.771, 14.233], [4.327, 0.09, 9.808], [4.337, 1.62, 11.982], [6.479, 3.169, 12.023], [6.477, 4.654, 9.831], [4.319, 0.088, 14.126], [4.292, 1.511, 16.325], [6.484, 2.992, 16.243], [6.479, 4.685, 14.202], [4.325, 6.186, 9.81], [4.327, 7.694, 11.99], [6.483, 9.239, 11.988], [6.484, 10.764, 9.809], [4.315, 6.241, 14.2], [4.289, 7.715, 16.399], [6.487, 9.171, 16.268], [6.476, 10.772, 14.161], [0.133, 12.233, 18.527], [0.03, 1.408, 20.531], [1.989, 2.813, 20.529], [2.137, 4.494, 18.462], [0.027, 0.013, 22.469], [0.088, 1.345, 24.763], [2.157, 2.955, 24.741], [2.135, 4.477, 22.601], [-0.003, 6.069, 18.351], [0.032, 7.616, 20.49], [2.158, 9.196, 20.359], [2.129, 10.69, 18.453], [0.036, 6.083, 22.632], [0.029, 7.622, 24.773], [2.144, 9.239, 24.879], [2.13, 10.63, 22.581], [4.143, 12.09, 18.362], [4.295, 1.432, 20.5], [6.656, 2.78, 20.48], [6.51, 4.483, 18.449], [4.297, 12.1, 22.599], [4.224, 1.335, 24.777], [6.476, 2.914, 24.707], [6.504, 4.55, 22.497], [4.332, 6.031, 18.391], [4.29, 7.621, 20.495], [6.482, 9.077, 20.507], [6.491, 10.726, 18.454], [4.283, 6.047, 22.598], [4.289, 7.607, 24.769], [6.489, 9.11, 24.752], [6.508, 10.663, 22.605], [0.147, 12.098, 26.983], [0.03, 1.387, 28.901], [1.991, 2.801, 28.957], [2.136, 4.462, 26.887], [0.023, 0.011, 30.858], [0.078, 1.433, 33.131], [2.157, 3.076, 33.304], [2.134, 4.442, 31.043], [0.018, 6.035, 26.867], [0.041, 7.629, 28.948], [2.158, 9.22, 28.749], [2.12, 10.644, 26.849], [0.029, 6.029, 31.045], [-0.003, 7.599, 33.19], [2.162, 9.16, 33.211], [2.128, 10.632, 30.974], [4.125, 11.965, 26.885], [4.297, 1.414, 28.933], [6.655, 2.777, 28.894], [6.505, 4.522, 26.907], [4.301, 12.089, 31.049], [4.241, 1.429, 33.198], [6.478, 3.034, 33.234], [6.506, 4.51, 30.924], [4.304, 6.001, 26.887], [4.276, 7.626, 28.946], [6.478, 9.074, 28.961], [6.49, 10.666, 26.879], [4.29, 5.989, 31.023], [4.322, 7.582, 33.168], [6.476, 9.167, 33.255], [6.514, 10.664, 31.057]]}, "run_times": ["r²SCAN+rVV10 relaxation of a strained layer in VASP, 2 runs (32 atoms): 1,073 to 2,985 s each on 16 vCPUs (Intel Xeon).", "r²SCAN and HSE06 levels of a strained layer in VASP, 2 runs (32 atoms): 1,546 to 2,909 s each on 16 vCPUs (AMD EPYC).", "r²SCAN levels of a strained layer, without and with spin–orbit coupling, in VASP, 2 runs (32 atoms): 687 to 799 s each on 16 vCPUs (AMD EPYC, Intel Xeon).", "r²SCAN relaxation of the superlattice in VASP (128 atoms): 3,191 s on 60 vCPUs (Intel Xeon)."]}